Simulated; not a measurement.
{"formula": "Ba2VN3", "space_group": "Cmcm", "property": "refractive index and optical absorption", "method": {"name": "r²SCAN by independent particles, moved to HSE06's gap, without excitons, local fields, phonons or spin–orbit coupling", "program": "dft", "known_error": "In our tests on 54 crystals with direct gaps over 1.2 eV, it missed the refractive index measured below the gap by 3% on average, while Abbe numbers were about a quarter too high, and absorption near the edge was often only half the measured."}, "notes": ["The onsets share the error of HSE06's gap. In our tests on 150 semiconductors to which it gave 1 to 4 eV, HSE06 missed the measured gap by 0.3 eV on average, and was up to about 1 eV too narrow in ionic ones.", "Coordinates of k are in the reciprocal axes of the conventional cell.", "The remaining notes are on the crystal's structure and ground state.", "The gap in r²SCAN is typically 20 to 30% too narrow, by our tests."], "caution": "Some of these results are doubtful; see the notes after them.", "structure": {"cell": {"a": 12.032, "b": 6.5, "c": 5.849}, "sites": [["Ba", "8g", 0.1498, 0.272, 0.25], ["V", "4c", 0, 0.8258, 0.25], ["N", "4a", 0, 0, 0], ["N", "8g", 0.1256, 0.6825, 0.25]], "relaxed_in": "r²SCAN", "starting_structure": "a guess, made by putting other elements into another crystal's structure, and relaxing or resizing it with learned potentials"}, "values": {"refractive_index_at_long_wavelengths": 2.54, "electronic_permittivity": 6.47, "refractive_index_at_589_nm": 2.92, "refractive_index_at_589_nm_by_polarisation": {"along a": 2.84, "along b": 2.81, "along c": 3.09}, "birefringence_at_long_wavelengths": 0.081, "birefringence_at_589_nm": 0.286, "abbe_number": null, "onset_of_direct_absorption_at_1_per_μm_eV": 2.16, "onset_above_band_gap_eV": 0.36, "onset_of_direct_absorption_at_10_per_μm_eV": 2.82, "direct_absorption_at_589_nm_per_μm": 0.27, "efficiency_of_an_ideal_solar_cell_0.5_μm_thick_by_direct_absorption_percent": 16.7}, "ground_state": {"method": "r²SCAN", "program": "dft", "energy_above_hull_meV_per_atom": 66, "magnetic_order": "none"}, "notes_on_the_results": {"notes": ["Every transition is moved up by 0.69 eV, which makes the least direct gap 1.92 eV, as in HSE06. The band gap in HSE06 is 1.80 eV, and without phonons nothing is absorbed between the two.", "The transition across r²SCAN's least direct gap, at a point near k = (1, 0.09, 0), is weak: its Kane energy 2|p|²/m is 0.03 eV, as a mean over polarisations (0.08 along a, 0.00 along b and 0.00 along c). The first transition at that point whose mean Kane energy is 1 eV or more lies 0.30 eV higher.", "Some polarisation reaches 1 per μm at 2.15 eV, and at 2.65 eV all of them do, a spread of 0.50 eV. By axis, it is first reached at 2.19 eV along a, 2.65 eV along b and 2.15 eV along c.", "Up to 9 eV, the mean ε₂, smoothed by 0.1 eV, has peaks of 7.0 at 3.6 eV, 5.9 at 4.9 eV, 7.5 at 6.4 eV and 6.7 at 8.0 eV.", "Light of 589 nm lies above the direct gap, so the index there is the real part of a complex one, which we haven't tested and which can change fast with the wavelength. The mean index rises by 0.1358 from 656 to 486 nm, for an Abbe number of 14.2, which doesn't count, since the crystal absorbs at or near those wavelengths.", "Sunlight (AM1.5G) offers 19.7 mA/cm² above the band gap of 1.80 eV, of which a film 500 nm thick on a mirror, with no reflection at its front, absorbs 12.2 by direct transitions. With only the radiative loss of a perfect absorber with that gap, a film's efficiency would be 16.7%.", "The remaining notes are on the crystal's structure and ground state.", "The crystal lies 66 meV per atom above another structure of this formula, one from the Materials Project in space group Cmce."]}, "run_times": {"this_property": ["HSE06 single point with band energies (12 atoms, 90 k-points, bands at 6 k-points): 19 s on 16 vCPUs (AMD EPYC).", "r²SCAN single point with independent-particle optics (12 atoms, 96 k-points, 48-point k-mesh for the optics, 123 bands, k·p interpolation between the k-points): 81 s on 4 vCPUs (Intel Xeon).", "r²SCAN single point with independent-particle optics (12 atoms, 96 k-points, 1 k-point for the optics, 48 empty bands): 32 s on 4 vCPUs (Intel Xeon).", "Together these used 13 vCPU-minutes."]}}